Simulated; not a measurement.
{"formula": "ZnO", "space_group": "F-43m", "property": "vacancy", "of": {"defect": "Zn vacancy", "charge": 0}, "method": {"name": "r²SCAN supercell, relaxed in a fixed cell", "program": "dft", "known_error": "In 25 pure metals the vacancy's energy was 0.3 eV from the measured one on average and up to 1.1 eV off, and five vacancies other than O's in compounds with a gap were 0.2 to 1.1 eV too low; no alloy or metallic compound was checked, and of magnetic compounds only two oxides, whose O vacancies were 0.3 and 0.9 eV too high."}, "notes": ["It is in a supercell of 72 atoms that repeats every 10.2 Å.", "In the compound the chemical potential of Zn is at most its element's, and wherever it is lower, the vacancy costs less by as much.", "Only the neutral defect was calculated, though in a crystal with a gap a charged one may cost less.", "The remaining notes are on the crystal's structure and ground state.", "A real form can lie above another if it is made at high pressure or temperature. DFT can also misrank two forms, as r²SCAN puts rutile above anatase, and hcp Co above bcc.", "The gap of an oxide of Zn, Cd, In or tetravalent Sn in r²SCAN is often half the real one."], "caution": "Some of these results are doubtful; see the notes after them.", "values": {"formation_energy_with_its_atom_put_in_its_element_eV": 6.13, "the_same_with_no_atom_moved_eV": 6.65, "element_as": "hcp Zn (space group P6_3/mmc)", "change_of_net_moment_muB": 1.8}, "structure": {"cell": {"a": 4.553}, "sites": [["Zn", "4a", 0, 0, 0], ["O", "4c", 0.25, 0.25, 0.25]], "relaxed_in": "r²SCAN", "starting_structure": "a calculated one from the Materials Project"}, "ground_state": {"method": "r²SCAN", "program": "dft", "energy_above_hull_meV_per_atom": 9, "magnetic_order": "none"}, "notes_on_the_results": {"notes": ["Relaxing moves the nearest atoms: 4 O by 0.19 Å outwards.", "The crystal's gap in r²SCAN is 1.13 eV, and the vacancy leaves 2.0 empty states about 0.1 eV above the valence band.", "Many real oxides, nitrides and halides trap a hole on one or two anions beside a cation's vacancy, and a functional without exact exchange tends to spread it. So such a vacancy's empty levels may lie much deeper in the gap, and nothing here shows that it is a shallow acceptor.", "A learned potential (PET-OMat) gave DFT its first guess, and found no other low minimum by pushing the atoms around this vacancy. A further starting structure for DFT had a new bond between two of the vacancy's anions. That gave no clearly lower form. Also relaxed: the same site from a starting structure with bonded anions, 1.50 eV higher (its largest move is O's 0.91 Å and its shortest new contact is O–O at 1.51 Å).", "The remaining notes are on the crystal's structure and ground state.", "The crystal lies 9 meV per atom above another structure of this formula, a measured one (COD 2300450) in space group P6_3mc."]}, "run_times": {"this_property": ["The learned potential PET-OMat, relaxations of a supercell with a vacancy (71 atoms, 1 defect position): 41 s on 16 vCPUs (AMD EPYC).", "r²SCAN relaxation in a fixed cell, 4 runs (9 k-points): from 18 s (71 atoms, 4 steps) to 45 s (71 atoms, 9 steps) on 16 vCPUs (AMD EPYC), summing to 2.1 min.", "r²SCAN single point, 8 runs (71 atoms, spin-polarised): from 20 s (9 k-points) to 54 s (3×3×3 k-mesh) on 16 vCPUs (AMD EPYC), summing to 5.2 min.", "r²SCAN single point, 2 runs (2 atoms): 5 s (324 k-points) and 10 s (972 k-points) on 4 vCPUs (AMD EPYC).", "Together these used 2.2 vCPU-hours.", "Its runs, timed or not, include those on the perfect crystal, but not any shared ones behind its element's energy."]}}